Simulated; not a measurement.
{"title": "Selective deposition: MoO₂Br₂ [dibromodioxomolybdenum] on a layer of the inhibitor AcOH [acetic acid] on bare Mo(110)", "layer": {"each_molecule_binds_by": "AcOH → C₂H₃O* + O* + ½ H₂", "molecules_in_the_full_cell": 6, "molecules_per_nm2": 3.9, "note": "The layer is taken as given here, whether or not it would form and last at a process's temperature."}, "notation": "A star marks what is bound to the surface, and an inhibitor's group is written as its formula in square brackets.", "series": [{"series": "Selective deposition: MoO₂Br₂ [dibromodioxomolybdenum] on a layer of AcOH [acetic acid] on each surface", "what_changes": "the surface"}, {"series": "Selective deposition: each precursor on a layer of AcOH [acetic acid] on bare Mo(110)", "what_changes": "the precursor"}, {"series": "Selective deposition: MoO₂Br₂ [dibromodioxomolybdenum] on a layer of each inhibitor on bare Mo(110)", "what_changes": "the inhibitor"}], "method": {"slab": "The slab was cut from the bulk crystal, with 4 atomic layers. The lowest 2 are held at the bulk's places. Its pattern was then repeated in a wider cell. Learned potentials proposed the layer's packing. For this record DFT relaxed all but the 44 held atoms of the slab's 130 (Mo₈₈C₁₂H₁₈O₁₂), in a periodic cell of 12.96 by 13.34 Å at 117° (1.54 nm²) that is 25 Å high. Those atoms and that height are the full layer's.", "dft": "Plane-wave PAW DFT, with a cutoff of 540 eV (around which the plane waves fade out), a 2×2 mesh of k-points shifted from Γ by 0.5 and 0.5 of a step, Gaussian smearing of 0.2 eV and a dipole correction. Each gas is one molecule in a box, at the same cutoff. Structures were converged on r²SCAN+rVV10's own forces, to 0.05 eV/Å, or at worst 0.1, unless a doubt says otherwise, by our optimiser, in which a learned potential only chooses the next point. Each energy is then a single point with a search for lower electronic states, magnetic ones included. The values in optB88-vdW and rev-vdW-DF2 are such single points on r²SCAN+rVV10's structures, and not those methods' own minima or saddles.", "search": "The structures were proposed by the potential PET-MAD (PET-MAD-S 1.6, learned from r²SCAN without spin), with D3(BJ) added. For binding, the whole precursor was dropped on the layer from up to 32 starts, and the lowest were briefly annealed with the layer. A reaction's own start counts as bound too, unless the potential's way in to it has a hump that would hinder it. A lower start behind such a hump is noted, or listed as a reaction if it binds by over 1.8 eV. Each search's energies count from the lowest, in DFT, of a few forms of the layer alone, among them any lower one that it had itself made. These reactions were searched, unless a note says otherwise: the sort that is fastest on the clean face and up to two others, at the roomiest places that the layer leaves, and the likeliest of a few sorts of attack on the inhibitor. For each, the precursor was lowered into the layer from up to 32 starts, held with its bonds half made, and annealed. The lowest structures were climbed to saddles, or scanned along those bonds. Where the top was low, the precursor was also drawn back out by stages, to look for a higher point on its way in. DFT then converged the best path's top and its products, but didn't follow the path between them. A saddle has a negative curvature in DFT along the reacting bonds, and may have soft unstable motions besides. Where none was reached, the top is a structure that springs held, without the springs' energy, which can lie above or below the true saddle. Where the way in has a top too, the values are for the one whose free energy at 500 K is estimated to be higher, and each rate takes whichever is higher by its own method and temperature. A second learned potential also annealed some of the best structures, and its structure is used where DFT found that clearly lower. A lower pose or path, or another reaction altogether, may exist.", "warnings": "The optimiser's points go through the program's interface for dynamics, which can warn of a trajectory's energy whenever the search jumps to an unrelated structure. A real change of electronic state at a given structure shows against its single point, and is then listed as a doubt.", "states": "All of these are r²SCAN+rVV10's, unless a key names another method. An atom's number is its place in the cell, and a bonded neighbour is any atom within about 1.3 times the sum of the covalent radii, which at a saddle can be a mere contact. Energies count from the surface before the step, with any arriving gas far away. Atoms' moments are Hirshfeld's. The dipole is the whole cell's, and is positive where its positive end is on top. The room above a site is the mean distance to the inhibitors' nearest heavy atom from points 1.5, 3 and 4.5 Å above it, each counted up to 6 Å. Positions are those of the precursor and the atoms that hold it, with the vacuum along +z.", "rates": "Rates are by transition-state theory, from each named method's energies on r²SCAN+rVV10's structures, with a value for each temperature. The spread is the range of the methods' logarithms. rev-vdW-DF2 and optB88-vdW are close kin, so their agreement shows little. Gases are ideal, with their translation, rigid rotation, symmetry number and spin. Vibrations from the clean face are r²SCAN+rVV10's harmonic ones for the same sort of state without the inhibitor, so they leave out any entropy that crowding takes. Estimated vibrations come from a rule of ours, which turns a gas's rigid motions into soft vibrations and is fitted to calculated ones, so their prefactors are only typical ones. On 919 calculated states, most of them outside that fit, it misses the free energy's thermal part by 12% on average (about 13-fold in a rate at 280 °C), and by far more with bulky ligands, so it's shifted to match a like calculated state where there is one. Every site is taken to cover 0.2 nm², to match the calculated one, to ignore its neighbours and to trap each molecule that strikes it while it's empty. Desorption follows from that by detailed balance. “At once” marks a constant over kT/h, about 10¹³ s⁻¹, where this theory fails and no spread is given. A reaction's rate is how fast an unreacted site is converted for good, if that were its only reaction. A product can fall back until its by-product leaves, or until a further step uses it up, which is assumed to take a second. Only the time that a site spends unreacted is counted, so a rate can exceed that step's. A reaction with no barrier, whose product lies below the bound molecule, is taken straight from the gas, with no wait as that molecule, so its rate is an upper limit. The rate includes the wait for a molecule, so it can't exceed the collisions, and methods that all reach that limit may still differ on the barrier. Tunnelling, other conformers and a weakly bound molecule's free gliding are left out, so the spread isn't the whole error. These are single steps on an ideal face, and not rates of growth."}, "known_errors": ["This method's transition states missed our check against measurements: r²SCAN+rVV10 put 18 of 19, mostly of small molecules on silicon and metals, lower against the gas than experiments do, and was off by 0.38 eV on average (76% of their mean size, or 3.7 decades in a rate at 250 °C), and rev-vdW-DF2 by 0.30 eV (59%). A second check judged r²SCAN+rVV10's mean errors by pass marks that we fixed beforehand. Its measurements are mostly of small molecules, and its desorptions mostly of weakly bound ones, near 200 K. The 55 free-energy barriers to desorption from metals were 22% off, mostly too high, which passes, but is no better than guessing one value for all (rev-vdW-DF2 was 30% off, mostly too low, and misses). Without Au and Ag r²SCAN+rVV10's error is 32%, which would miss. The 31 on bare oxides and graphite were 18% off, which passes (rev-vdW-DF2 was 29% off, and misses). The 20 prefactors of desorption were 1.5 decades off, mostly too high, which only just passes, but is no better than guessing one value for all. The 16 free-energy barriers to a first reaction on metals were 26% off, mostly too low, which misses (rev-vdW-DF2 was 26% off, mostly too low, and misses). The 14 free-energy barriers to a layer's decomposition on metals were 51% off, mostly too high, which misses, and is no better than guessing one value for all (rev-vdW-DF2 was 50% off, and misses). The worst was four times too high, in a perfect layer that left its fragments no free site, and 3 more layers gave no value. The 10 chances that a precursor reacts at a collision were 4.2 decades off, too high in 8, which misses, and is no better than guessing one value for all (rev-vdW-DF2 was 4.0 decades off, too high in 8, and misses). About half of those references are our estimates from the dose that saturates a face, whereas the calculation is for its best site. The 12 chances that H₂ or CH₄ reacts at a collision with a metal were 1.6 decades off, too high in 12, which passes (rev-vdW-DF2 was 1.0 decades off, too high in 10, and passes). The 43 full layers' densities were 27% off, which misses. On metals the outcome was right for 42 of 43 molecules that react on heating, and 18 of 27 that leave whole, which misses. Another 5 of its slowest cases hadn't ended. No rate was checked for a precursor of Mo, Ru or Hf, on a native oxide, or for any precursor on a layer.", "The layer is one packing in a small periodic cell, on an ideal slab, and a missing molecule repeats in every cell. A real layer has a range of gaps, and boundaries and dirt, and can spread aside to make room. A co-reactant can also change it, as by hydrolysing a silane's remaining ligands. So these numbers don't say whether a real film grows. No barrier in a layer has been checked against a measurement.", "Forty cases on layers were searched again, from another seed and with twice the effort. In r²SCAN+rVV10, 76 bound states moved by 0.06 eV on average (5% of the binding), and three were lower by 0.2 to 0.9 eV. 126 reactions' tops moved by 0.15 eV (13% of their mean distance from the gas's level): 12 were lower by 0.2 to 1.3 eV, and 14 higher by 0.2 to 1.0. So the fastest rate at 250 °C moved over a hundredfold on 17 of 75 faces. Both searches share their potentials and their rules for sites, and can miss the same path.", "Outside the rates, energies are electronic ones, extrapolated to no smearing, with no zero-point, thermal or entropy terms and no spin–orbit coupling. They hold for this slab and coverage, and the slab's size wasn't varied for this case.", "These are calculated steps on ideal slabs, and no forecast of whether or where a film grows, even where the methods agree. A rule that we built on such steps called 22 of 50 published cases of selective deposition rightly (44%), where always saying “no selectivity” gets 25."], "on_the_full_layer": {"the_layer_alone": {"room_above_the_roomiest_site_Å": 2.6, "work_function_eV": 3.94, "dipole_e_Å": 0.75}, "binding": {"value": {"quantity": "adsorption energy of the whole precursor, which is negative where it binds", "eV": {"r²SCAN+rVV10": -2.16, "optB88-vdW": -1.91, "rev-vdW-DF2": -1.72}, "agreement": "The slab's 3 methods with dispersion agree on the sign, and span 0.44 eV, or 20% of r²SCAN+rVV10's value."}, "held_by": "bonding of its Mo to the face's Mo, bonding of its O to the face's Mo and bonding of its Mo to an inhibitor's O", "shortest_distances_Å": {"its O to the face's Mo": 2.07, "its Mo to the face's Mo": 2.7}, "height_of_its_Mo_above_the_undisturbed_layer's_highest_heavy_atom_Å": -0.4, "bader_charge_of_the_bound_molecule_e": -0.82}, "reactions": [{"sort": "scission of its Mo–Br bond", "equation": "MoO₂Br₂ → MoO₂Br* + Br*", "outcome": "DFT converged a saddle. On the way in between the inhibitors, the potential found no hump that lay above both its own top of the reaction and a level 1.1 eV under the gas.", "doubts": ["Some of these results are doubtful; see the notes after them."], "values": [{"quantity": "energy of the saddle, from the layer and the gas apart", "eV": {"r²SCAN+rVV10": -2.08, "optB88-vdW": -1.81, "rev-vdW-DF2": -1.57}, "agreement": "The slab's 3 methods with dispersion agree on the sign, and span 0.51 eV, or 25% of r²SCAN+rVV10's value."}, {"quantity": "barrier, from the bound precursor to the saddle", "eV": {"r²SCAN+rVV10": 0.08, "optB88-vdW": 0.11, "rev-vdW-DF2": 0.15}, "agreement": "The slab's 3 methods with dispersion span 0.07 eV, about a value near zero."}, {"quantity": "reaction energy with all the products on the surface, from the layer and the gas apart", "eV": {"r²SCAN+rVV10": -2.26, "optB88-vdW": -2.05, "rev-vdW-DF2": -1.89}, "agreement": "The slab's 3 methods with dispersion agree on the sign, and span 0.37 eV, or 16% of r²SCAN+rVV10's value."}], "states": [{"state": "the reaction's top", "energy_eV": -2.08, "lengths_Å": {"Mo131–Br135": 2.98, "Mo131–Mo70": 2.89, "Br135–Mo67": 2.98}, "height_of_its_Mo_above_the_undisturbed_layer's_highest_heavy_atom_Å": -0.3, "bonded_neighbours_Å": {"Mo67": "O116 2.10, O98 2.16, 10 Mo at 2.68 to 3.20, Br135 2.98", "Mo70": "O116 2.03, O132 2.10, O123 2.18, 11 Mo at 2.60 to 3.25", "Mo131": "O133 1.67, O123 1.93, O132 2.07, O116 2.29, Br134 2.47, Br135 2.98, Mo70 2.89", "Br135": "Mo75 2.74, Mo67 2.98, Mo131 2.98"}, "bader_charges_e": {"Mo67": 0.61, "Mo70": 0.71, "Mo131": 2.27, "Br135": -0.52}, "moments_muB": {"cell": 0.85, "Mo67": 0.0, "Mo70": 0.0, "Mo131": 0.72, "Br135": 0.02}, "work_function_eV": 4.52, "dipole_e_Å": 0.26}, {"state": "the products on the surface", "energy_eV": -2.26, "lengths_Å": {"Mo131–Br135": 4.1, "Mo131–Mo70": 2.65, "Br135–Mo67": 2.83}, "height_of_its_Mo_above_the_undisturbed_layer's_highest_heavy_atom_Å": -0.7, "bonded_neighbours_Å": {"Mo67": "O116 2.14, O98 2.17, 10 Mo at 2.72 to 3.25, Br135 2.83", "Mo70": "O116 2.03, O132 2.09, 11 Mo at 2.56 to 3.12", "Mo131": "O133 1.69, O123 1.89, O132 2.05, O116 2.33, Br134 2.46, Mo70 2.65, Mo74 3.11", "Br135": "Mo75 2.60, Mo84 2.74, Mo67 2.83"}, "bader_charges_e": {"Mo67": 0.62, "Mo70": 0.47, "Mo131": 2.16, "Br135": -0.47}, "work_function_eV": 4.37, "dipole_e_Å": 0.39}], "positions_Å": {"the reaction's top": "Mo67 6.18 6.50 12.69; Mo70 3.39 5.99 12.56; Mo75 5.78 3.80 12.76; Mo80 3.03 3.19 12.55; O116 4.53 7.03 13.87; O123 2.07 6.02 14.30; Mo131 3.59 5.63 15.42; O132 4.04 4.42 13.80; O133 3.23 4.41 16.50; Br134 3.71 7.60 16.90; Br135 6.47 4.89 15.19"}, "notes_on_the_results": {"doubts": ["Its saddle wasn't followed down to the reactants and the products."]}}, {"sort": "the reaction of a pose as DFT relaxed it", "equation": "MoO₂Br₂ → its products* (Mo–O parted)", "outcome": "A pose that the learned potential had reached from the gas, with springs keeping the precursor whole, reacted as DFT relaxed it. No barrier before that pose was searched for.", "values": [{"quantity": "reaction energy with all the products on the surface, from the layer and the gas apart", "eV": {"r²SCAN+rVV10": -2.16, "optB88-vdW": -1.88, "rev-vdW-DF2": -1.62}, "agreement": "The slab's 3 methods with dispersion agree on the sign, and span 0.54 eV, or 25% of r²SCAN+rVV10's value."}], "states": [{"state": "the products on the surface", "energy_eV": -2.16, "height_of_its_Mo_above_the_undisturbed_layer's_highest_heavy_atom_Å": 0.1, "bonded_neighbours_Å": {"Mo131": "O133 1.66, O102 2.01, O119 2.27, Br134 2.45, Br135 2.46, Mo84 3.18"}, "bader_charges_e": {"Mo131": 2.16}, "moments_muB": {"cell": 0.98, "Mo131": 0.79}, "work_function_eV": 4.72, "dipole_e_Å": 0.08}]}], "not_searched": ["No further reaction was searched, since in the learned potential the precursor reacts freely with the face itself."], "rates": {"celsius": [250, 400, 550], "gas_pressure_Pa": 10, "log10_collisions_with_a_site_per_second": [4.1, 4.1, 4.0], "the_whole_molecule": {"vibrations": "estimated", "entropy_of_adsorption_J_per_mol_K_at_400_C_and_1_bar": -198, "desorption": {"log10_prefactor_per_second_at_400_C": 18.2, "arrhenius_activation_energy_eV_at_400_C": {"r²SCAN+rVV10": 2.04, "rev-vdW-DF2": 1.6, "optB88-vdW": 1.79}, "log10_rate_constant_per_second": {"r²SCAN+rVV10": [-1.5, 2.9, 5.7], "rev-vdW-DF2": [2.7, 6.2, 8.4], "optB88-vdW": [0.9, 4.8, 7.2], "spread": [4.2, 3.3, 2.7]}}, "log10_share_of_sites_taken_if_it_did_not_react": {"r²SCAN+rVV10": [0.0, 0.0, -1.6], "rev-vdW-DF2": [0.0, -2.1, -4.3], "optB88-vdW": [0.0, -0.8, -3.2], "spread": [0.0, 2.1, 2.7]}}, "reactions": [{"equation": "MoO₂Br₂ → MoO₂Br* + Br*", "note": "By r²SCAN+rVV10 at 250 °C its product mostly falls back, so its rate rests on the assumed further step, and would be higher if that is quicker.", "vibrations": "from the clean face and estimated", "over_its_transition_state_from_the_bound_molecule": {"log10_prefactor_per_second_at_400_C": 13.2, "arrhenius_activation_energy_eV_at_400_C": {"r²SCAN+rVV10": 0.14, "rev-vdW-DF2": 0.21, "optB88-vdW": 0.16}, "log10_rate_constant_per_second": {"r²SCAN+rVV10": [11.9, 12.2, 12.4], "rev-vdW-DF2": [11.2, 11.7, 11.9], "optB88-vdW": [11.7, 12.0, 12.2], "spread": [0.7, 0.5, 0.5]}}, "log10_reverse_rate_constant_per_second": {"r²SCAN+rVV10": [10.9, 11.4, 11.8], "rev-vdW-DF2": [9.6, 10.4, 10.9], "optB88-vdW": [10.3, 11.0, 11.4], "spread": [1.3, 1.0, 0.9]}, "log10_rate_of_first_reaching_its_product_per_site_per_second": {"r²SCAN+rVV10": [4.1, 4.1, 4.0], "rev-vdW-DF2": [4.1, 4.1, 4.0], "optB88-vdW": [4.1, 4.1, 4.0], "spread": [0.0, 0.0, 0.0]}, "log10_rate_per_site_per_second_if_it_were_the_only_reaction": {"r²SCAN+rVV10": [0.9, 0.7, -1.0], "rev-vdW-DF2": [1.6, -0.9, -3.3], "optB88-vdW": [1.3, 0.3, -2.3], "spread": [0.7, 1.6, 2.3]}}, {"equation": "MoO₂Br₂ → its products* (Mo–O parted)", "note": "No barrier was found on the path to its product. By r²SCAN+rVV10 at 250 °C its product mostly falls back, so its rate rests on the assumed further step, and would be higher if that is quicker.", "vibrations": "estimated", "log10_rate_per_site_per_second_if_it_were_the_only_reaction": {"r²SCAN+rVV10": [0.0, -0.1, -1.7], "rev-vdW-DF2": [-0.9, -2.9, -4.9], "optB88-vdW": [-0.3, -1.0, -3.4], "spread": [0.9, 2.8, 3.2]}}]}}, "on_the_layer_with_one_molecule_missing": {"the_layer_alone": {"room_above_the_roomiest_site_Å": 2.7, "work_function_eV": 4.01, "dipole_e_Å": 0.69}, "binding": {"value": {"quantity": "adsorption energy of the whole precursor, which is negative where it binds", "eV": {"r²SCAN+rVV10": -3.12, "optB88-vdW": -2.8, "rev-vdW-DF2": -2.64}, "agreement": "The slab's 3 methods with dispersion agree on the sign, and span 0.48 eV, or 15% of r²SCAN+rVV10's value."}, "held_by": "bonding of its O to the face's Mo, bonding of its Mo to the face's Mo and bonding of its Mo to an inhibitor's O", "shortest_distances_Å": {"its Mo to an inhibitor's O": 2.09, "its Mo to the face's Mo": 2.83, "its O to the face's Mo": 2.06}, "height_of_its_Mo_above_the_undisturbed_layer's_highest_heavy_atom_Å": -0.4, "bader_charge_of_the_bound_molecule_e": -0.79}, "reactions": [{"sort": "scission of its Mo–Br bond", "equation": "MoO₂Br₂ → MoO₂Br* + Br*", "outcome": "DFT converged a saddle. On the way in between the inhibitors, the potential found no hump that lay above both its own top of the reaction and a level 1.1 eV under the gas.", "doubts": ["Some of these results are doubtful; see the notes after them."], "values": [{"quantity": "energy of the saddle, from the layer and the gas apart", "eV": {"r²SCAN+rVV10": -2.53, "optB88-vdW": -2.17, "rev-vdW-DF2": -2.15}, "agreement": "The slab's 3 methods with dispersion agree on the sign, and span 0.38 eV, or 15% of r²SCAN+rVV10's value."}, {"quantity": "barrier, from the bound precursor to the saddle", "eV": {"r²SCAN+rVV10": 0.59, "optB88-vdW": 0.63, "rev-vdW-DF2": 0.49}, "agreement": "The slab's 3 methods with dispersion span 0.14 eV, or 24% of r²SCAN+rVV10's value."}, {"quantity": "reaction energy with all the products on the surface, from the layer and the gas apart", "eV": {"r²SCAN+rVV10": -3.28, "optB88-vdW": -2.96, "rev-vdW-DF2": -2.92}, "agreement": "The slab's 3 methods with dispersion agree on the sign, and span 0.36 eV, or 11% of r²SCAN+rVV10's value."}], "states": [{"state": "the reaction's top", "energy_eV": -2.53, "lengths_Å": {"Mo124–Br128": 3.08, "Mo124–Mo73": 4.23, "Br128–Mo78": 3.54}, "height_of_its_Mo_above_the_undisturbed_layer's_highest_heavy_atom_Å": -0.4, "bonded_neighbours_Å": {"Mo73": "O116 2.06, Br128 2.68, 10 Mo at 2.68 to 3.16", "Mo78": "C111 2.16, 10 Mo at 2.63 to 3.20", "Mo124": "O125 1.67, O126 2.04, O123 2.08, Br127 2.48, Br128 3.08, Mo68 2.68, Mo69 3.22, Mo72 3.28", "Br128": "Mo73 2.68, Mo72 2.70, Mo77 2.75, Mo124 3.08"}, "bader_charges_e": {"Mo73": 0.41, "Mo78": 0.29, "Mo124": 1.96, "Br128": -0.53}, "moments_muB": {"cell": 0.69, "Mo73": -0.01, "Mo78": 0.01, "Mo124": 0.51, "Br128": 0.01}, "work_function_eV": 4.48, "dipole_e_Å": 0.3}, {"state": "the products on the surface", "energy_eV": -3.28, "lengths_Å": {"Mo124–Br128": 4.21, "Mo124–Mo73": 3.94, "Br128–Mo78": 2.59}, "height_of_its_Mo_above_the_undisturbed_layer's_highest_heavy_atom_Å": -0.5, "bonded_neighbours_Å": {"Mo73": "O116 2.06, 10 Mo at 2.67 to 3.18, Br128 2.73", "Mo78": "Br128 2.59, 10 Mo at 2.60 to 3.21", "Mo124": "O125 1.68, O123 1.81, O126 2.05, Br127 2.44, Mo68 2.83, Mo72 2.97, Mo69 3.14", "Br128": "Mo78 2.59, Mo77 2.68, Mo73 2.73"}, "bader_charges_e": {"Mo73": 0.46, "Mo78": 0.21, "Mo124": 2.08, "Br128": -0.48}, "work_function_eV": 4.48, "dipole_e_Å": 0.3}], "notes_on_the_results": {"doubts": ["Its saddle wasn't followed down to the reactants and the products."]}}, {"sort": "the reaction of a pose as DFT relaxed it", "equation": "MoO₂Br₂ → its products* (Mo–O parted)", "outcome": "A pose that the learned potential had reached from the gas, with springs keeping the precursor whole, reacted as DFT relaxed it. No barrier before that pose was searched for.", "values": [{"quantity": "reaction energy with all the products on the surface, from the layer and the gas apart", "eV": {"r²SCAN+rVV10": -3.21, "optB88-vdW": -2.68, "rev-vdW-DF2": -2.6}, "agreement": "The slab's 3 methods with dispersion agree on the sign, and span 0.61 eV, or 19% of r²SCAN+rVV10's value."}], "states": [{"state": "the products on the surface", "energy_eV": -3.21, "height_of_its_Mo_above_the_undisturbed_layer's_highest_heavy_atom_Å": -0.4, "bonded_neighbours_Å": {"Mo124": "O126 1.66, O109 2.02, O116 2.31, Br128 2.51, Br127 2.63, Mo69 2.88, Mo70 3.30, Mo73 3.31"}, "bader_charges_e": {"Mo124": 1.92}, "moments_muB": {"cell": 0.98, "Mo124": 0.84}, "work_function_eV": 4.59, "dipole_e_Å": 0.2}], "positions_Å": {"the products on the surface": "Mo68 4.22 11.27 12.76; Mo69 3.89 8.64 12.64; Mo72 1.48 10.72 12.62; Mo73 1.13 8.10 12.68; Mo87 6.58 9.27 12.68; Mo124 3.15 7.82 15.29; O125 5.02 9.79 13.87; O126 3.91 8.88 16.32; Br127 0.93 9.23 15.14; Br128 2.73 5.80 16.71"}}], "not_searched": ["No further reaction was searched, since in the learned potential the precursor reacts freely with the face itself."], "rates": {"celsius": [250, 400, 550], "gas_pressure_Pa": 10, "log10_collisions_with_a_site_per_second": [4.1, 4.1, 4.0], "the_whole_molecule": {"vibrations": "estimated", "entropy_of_adsorption_J_per_mol_K_at_400_C_and_1_bar": -198, "desorption": {"log10_prefactor_per_second_at_400_C": 18.2, "arrhenius_activation_energy_eV_at_400_C": {"r²SCAN+rVV10": 3.0, "rev-vdW-DF2": 2.52, "optB88-vdW": 2.68}, "log10_rate_constant_per_second": {"r²SCAN+rVV10": [-10.7, -4.3, -0.2], "rev-vdW-DF2": [-6.1, -0.7, 2.7], "optB88-vdW": [-7.6, -1.9, 1.8], "spread": [4.6, 3.6, 2.9]}}, "log10_share_of_sites_taken_if_it_did_not_react": {"r²SCAN+rVV10": [0.0, 0.0, 0.0], "rev-vdW-DF2": [0.0, 0.0, 0.0], "optB88-vdW": [0.0, 0.0, 0.0], "spread": [0.0, 0.0, 0.0]}}, "reactions": [{"equation": "MoO₂Br₂ → MoO₂Br* + Br*", "note": "By r²SCAN+rVV10 at 250 °C its product mostly falls back, so its rate rests on the assumed further step, and would be higher if that is quicker, as when its parts move apart on the metal or one of them desorbs.", "vibrations": "from the clean face and estimated", "over_its_transition_state_from_the_bound_molecule": {"log10_prefactor_per_second_at_400_C": 13.2, "log10_rate_constant_per_second": {"r²SCAN+rVV10": [7.0, 8.4, 9.3], "rev-vdW-DF2": [7.9, 9.1, 9.8], "optB88-vdW": [6.6, 8.1, 9.0], "spread": [1.3, 1.0, 0.8]}}, "log10_rate_per_site_per_second_if_it_were_the_only_reaction": {"r²SCAN+rVV10": [1.6, 1.2, 1.0], "rev-vdW-DF2": [2.6, 2.0, 1.7], "optB88-vdW": [1.6, 1.3, 1.0], "spread": [1.0, 0.8, 0.7]}}, {"equation": "MoO₂Br₂ → its products* (Mo–O parted)", "note": "No barrier was found on the path to its product, so its rate is an upper limit.", "vibrations": "estimated", "log10_chance_that_a_colliding_molecule_reacts_before_it_leaves": {"r²SCAN+rVV10": [0.0, 0.0, -0.1], "rev-vdW-DF2": [0.0, -0.1, -3.0], "optB88-vdW": [0.0, 0.0, -2.5], "spread": [0.0, 0.1, 2.9]}, "log10_rate_per_site_per_second_if_it_were_the_only_reaction": {"r²SCAN+rVV10": [4.1, 4.1, 4.0], "rev-vdW-DF2": [4.1, 3.9, 1.1], "optB88-vdW": [4.1, 4.0, 1.5], "spread": [0.0, 0.2, 2.9]}}]}}, "run_times": ["annealing of the layer with the learned potential PET-MAD and D3(BJ), 2 runs (123 to 130 atoms): 388 to 445 s each on 16 vCPUs (AMD EPYC).", "search for the precursor's poses on the layer with the learned potential PET-MAD and D3(BJ), 2 runs (128 to 135 atoms): 690 to 720 s each on 16 vCPUs (AMD EPYC).", "search for the precursor's reaction in the layer with the learned potential PET-MAD and D3(BJ), 2 runs (128 to 135 atoms): 1,207 to 1,483 s each on 16 vCPUs (Intel Xeon).", "r²SCAN+rVV10 relaxation of a molecule in the DFT code, with the learned potential PET-MAD choosing the steps (5 atoms): 19 s on 8 vCPUs (AMD EPYC).", "r²SCAN+rVV10 single point of a molecule in the DFT code, with a search for lower electronic states (5 atoms): 58 s on 8 vCPUs (Intel Xeon).", "r²SCAN+rVV10 relaxation, with the learned potential PET-MAD choosing the steps, 14 runs (123 to 135 atoms): 78 to 2,344 s each on 16 vCPUs (AMD EPYC, Intel Xeon).", "anneals by molecular dynamics, and relaxations with a learned potential, and not DFT, 6 runs (128 to 135 atoms): 132 to 191 s each on one shared H100.", "r²SCAN+rVV10 single point, with a search for lower electronic states, 10 runs (123 to 135 atoms): 963 to 5,194 s each on 16 vCPUs (AMD EPYC, Intel Xeon).", "r²SCAN+rVV10 relaxation, with the learned potential PET-MAD choosing the steps, 2 runs (128 to 135 atoms): 1,067 to 1,331 s each on 32 vCPUs (Intel Xeon).", "r²SCAN+rVV10 single point, with a search for lower electronic states, 4 runs (128 to 135 atoms): 926 to 1,563 s each on 32 vCPUs (Intel Xeon).", "r²SCAN+rVV10 search for a saddle in the DFT code, with the learned potential PET-MAD choosing the steps, 3 runs (128 to 135 atoms): 856 to 3,384 s each on 16 vCPUs (AMD EPYC, Intel Xeon).", "r²SCAN+rVV10 search for a saddle in the DFT code, with the learned potential PET-MAD choosing the steps, 2 runs (128 to 135 atoms): 2,939 to 3,028 s each on 32 vCPUs (AMD EPYC, Intel Xeon).", "rev-vdW-DF2 single point, with a search for lower electronic states, 6 runs (123 to 135 atoms): 457 to 1,874 s each on 16 vCPUs (AMD EPYC, Intel Xeon).", "optB88-vdW single point, with a search for lower electronic states, 6 runs (123 to 135 atoms): 494 to 1,358 s each on 16 vCPUs (AMD EPYC, Intel Xeon).", "rev-vdW-DF2 single point of a molecule in the DFT code, with a search for lower electronic states (5 atoms): 26 s on 8 vCPUs (AMD EPYC).", "optB88-vdW single point of a molecule in the DFT code, with a search for lower electronic states (5 atoms): 45 s on 8 vCPUs (Intel Xeon).", "rev-vdW-DF2 single point, with a search for lower electronic states, 4 runs (128 to 135 atoms): 255 to 744 s each on 32 vCPUs (AMD EPYC, Intel Xeon).", "optB88-vdW single point, with a search for lower electronic states, 4 runs (128 to 135 atoms): 311 to 774 s each on 32 vCPUs (AMD EPYC, Intel Xeon)."]}